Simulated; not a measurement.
{"formula": "Bi3Te4", "space_group": "Cmmm", "property": "Bader charges", "method": {"name": "r²SCAN+rVV10, with Bader's analysis of the density", "program": "our DFT code", "known_error": "In our tests on over 100 crystals, our DFT code's and VASP's mean charges of an element differed by 0.01 e in the median, and by about 0.3 e at most, in perchlorates, where our DFT code's match a calculation with all the electrons."}, "notes": ["Sites are numbered by element in the order of the structure's list, and are given only where an element's atoms differ by 0.05 e or more.", "A Bader charge is not an oxidation state: in a salt it's usually smaller, and in an alloy it also counts how the atoms share the space.", "Our own script averages the atoms' charges, and gives any maximum of the density on a bond between two like atoms of a non-metal or metalloid to those atoms.", "Electrons between the atoms, as in an electride, count as an atom's unless the density has a maximum there.", "The values leave out spin–orbit coupling."], "values": {"mean_charges_e": {"Bi": 0.68, "Te": -0.51}, "charges_of_unlike_sites_e": {"Bi1": 0.82, "Bi2": 0.61}, "mean_basin_volumes_Å3": {"Bi": 27.9, "Te": 41.4}}, "structure": {"cell": {"a": 9.014, "b": 12.466, "c": 4.445}, "sites": [["Bi", "2a", 0, 0, 0], ["Bi", "4f", 0.25, 0.25, 0.5], ["Te", "4h", 0.2494, 0, 0.5], ["Te", "4i", 0, 0.2547, 0]], "relaxed_in": "r²SCAN+rVV10", "starting_structure": "a calculated one from the Alexandria database"}, "ground_state": {"method": "r²SCAN+rVV10", "program": "our DFT code", "energy_above_hull_meV_per_atom": 75, "magnetic_order": "none"}, "run_times": {"this_property": ["Our DFT code, r²SCAN+rVV10 single point with Bader charges (7 atoms, 336 k-points): 35 s on 4 vCPUs (AMD EPYC)."]}}